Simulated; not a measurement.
{"formula": "Mn3Si", "space_group": "Fm-3m", "property": "relaxed structure and ground state", "method": {"name": "SCAN", "program": "VASP 6.6.1", "in_general": "The crystal is relaxed with density functional theory in VASP, a plane-wave PAW code, using SCAN, a meta-GGA functional, with spin. DFT starts from a learned potential's guess (PET-MAD or PET-OMat) where that lies near the starting structure, and from the starting structure too where the guess goes far. A few collinear magnetic orders are tried wherever a moment survives, and the relaxation keeps the starting symmetry unless such an order lowers it. All this is at 0 K, for perfectly ordered crystals, without zero-point energy, spin–orbit coupling, a Hubbard U or long-range dispersion forces. VASP gives the energies, forces and stresses, and our own optimiser moves the atoms and the cell, with the stress corrected for the finite cutoff."}, "structure": {"cell": {"a": 5.623}, "sites": [["Mn", "4a", 0, 0, 0], ["Mn", "8c", 0.25, 0.25, 0.25], ["Si", "4b", 0.5, 0.5, 0.5]], "relaxed_in": "SCAN", "starting_structure": "a measured one from the Crystallography Open Database", "before_relaxation": {"space_group": "Fm-3m", "cell": {"a": 5.722}, "sites": [["Mn", "4a", 0, 0, 0], ["Mn", "8c", 0.25, 0.25, 0.25], ["Si", "4b", 0.5, 0.5, 0.5]]}}, "values": {"volume_Å3_per_atom": 11.11, "density_g_per_cm3": 7.21, "formation_energy_eV_per_atom": -0.215, "band_gap_eV": 0.0, "magnetic_order": "ferrimagnetic", "net_spin_moment_μB_per_formula_unit": 1.0, "largest_atomic_spin_moment_μB": 2.97}, "measured": ["Measured at an unlisted temperature: a = 5.722 Å (Acta Chemica Scandinavica, 1960; COD 9015794). The relaxed volume is 5.1% smaller."], "notes_on_the_results": {"notes": ["Relaxed Mn₃Si: space group Fm-3m, 4 atoms in the primitive cell, 11.11 Å³ per atom, 7.21 g/cm³", "Neighbours: Mn1 has 8 Mn at 2.44 Å and 6 Si at 2.81 Å. Mn2 has 10 Mn (4 at 2.44 and 6 at 2.81 Å) and 4 Si at 2.44 Å. Si has 14 Mn (8 at 2.44 and 6 at 2.81 Å). The shortest Si–Si distance is 3.98 Å.", "Formation energy: −0.215 eV per atom, from antiferromagnetic δ-Mn (space group Im-3m, not its usual form) and Si (space group Fd-3m).", "Magnetism: ferrimagnetic, with a net moment of 1.00 μB per formula unit (μ₀M = 0.262 T). Spins are opposed in all of the Mn1–Mn2 pairs at 2.44 Å and in none of the Mn2–Mn2 pairs at 2.81 Å. The moments within atomic spheres, whose radii are about 0.4 of each atom's shortest bond and so grow with it, are Mn1 2.97, Mn2 −1.05, Si 0.07 μB.", "This is the lowest state found from 14 collinear starts. On the structure relaxed from parallel spins, rougher runs with fewer k-points give the states these energies in meV per Mn, by the share of pairs that are opposed: parallel on Mn1 with Mn2 opposed, −87; this order (all of Mn1–Mn2 at 2.41 Å and none of Mn2–Mn2 at 2.78 Å), −87; 3/4 of Mn1–Mn2 at 2.41 Å and half of Mn2–Mn2 at 2.78 Å (0.8 to 2.5 μB on Mn), −29; parallel (0.8 to 1.3 μB on Mn), 0. With each relaxed and with the full k-points, this state lies 98 meV per Mn below the state that is the list's zero. The list leaves out further states, from −12.2 up.", "Band gap (SCAN): none, so it is a metal. The density of states at the Fermi level, averaged over about 0.1 eV, is 0.50 per eV per atom. Its spin polarisation is 100%, in favour of the majority spin. It is a half-metal: the minority spin has a gap of 1.38 eV, with the Fermi level 0.46 eV above the gap's lower edge."]}, "run_times": {"this_calculation": ["VASP, SCAN single point, 15 runs (light settings): from 66 s (4 atoms, 5×5×5 k-mesh, spin-polarised) to 1.7 h (8 atoms, 256 k-points, spin-polarised) on 4 vCPUs, summing to 4.8 h.", "The learned potential PET-OMat, finite-difference Hessian to precondition DFT's relaxation, 9 runs: from 7 s to 11 s (both of those: 4 atoms) on 4 vCPUs (AMD EPYC), summing to 78 s.", "VASP, SCAN relaxation, 3 runs (4 atoms, 432 k-points, spin-polarised, 3 steps): 3.9 to 6.1 min each on 4 vCPUs (AMD EPYC), summing to 15 min.", "VASP, SCAN relaxation, 6 runs (spin-polarised): from 3.5 min (4 atoms, 432 k-points, 3 steps) to 46 min (8 atoms, 216 k-points, 7 steps) on 16 vCPUs, summing to 78 min.", "VASP, SCAN single point with band energies (4 atoms, 14×14×14 k-mesh, bands at 107 k-points, spin-polarised): 5.8 min on 16 vCPUs (AMD EPYC).", "Together these used 42 vCPU-hours."]}}